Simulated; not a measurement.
{"formula": "ErSi", "space_group": "Cmcm", "property": "relaxed structure and ground state", "method": {"name": "MS2", "program": "VASP 6.6.1", "in_general": "The crystal is relaxed with density functional theory in VASP, a plane-wave PAW code, using MS2, a meta-GGA functional, with spin. DFT starts from a learned potential's guess (PET-MAD or PET-OMat) where that lies near the starting structure, and from the starting structure too where the guess goes far. A few collinear magnetic orders are tried wherever a moment survives, and the relaxation keeps the starting symmetry unless such an order lowers it. All this is at 0 K, for perfectly ordered crystals, without zero-point energy, spin–orbit coupling, a Hubbard U or long-range dispersion forces. VASP gives the energies, forces and stresses, and our own optimiser moves the atoms and the cell, with the stress corrected for the finite cutoff. In our tests, runs on one structure settled in states up to 0.17 eV per atom apart, and volumes were up to 8% too small.", "caveats": ["Holding 4f in the core can leave false steps in formation energy against La and Lu, which keep it in the valence. We haven't measured them in MS2. A frozen 4f shell overstates the lanthanides' contraction. In our r²SCAN tests against measured cells, insulators' volumes were typically 2% too large with Pr or Nd and 1 to 2% too small with Dy to Tm, against 0.5% too large with Y, La or Lu.", "Our PAW files hold the 4f electrons of Er in the core, as those of a trivalent ion, so its 4f moments and levels are left out unless a method treats that shell by name."]}, "notes": ["Er is calculated as trivalent, with its 4f electrons held in the core, so their moment and levels are left out.", "Holding 4f in the core can leave false steps in formation energy against La and Lu, which keep it in the valence. We haven't measured them in MS2. A frozen 4f shell overstates the lanthanides' contraction. In our r²SCAN tests against measured cells, insulators' volumes were typically 2% too large with Pr or Nd and 1 to 2% too small with Dy to Tm, against 0.5% too large with Y, La or Lu."], "values": {"volume_Å3_per_atom": 20.39, "density_g_per_cm3": 7.96, "formation_energy_eV_per_atom": -0.782, "band_gap_eV": 0.0, "magnetic_order_without_4f_moments": "none"}, "structure": {"cell": {"a": 4.204, "b": 10.322, "c": 3.759}, "sites": [["Er", "4c", 0, 0.1405, 0.25], ["Si", "4c", 0, 0.4233, 0.25]], "relaxed_in": "MS2", "starting_structure": "a measured one from the Crystallography Open Database", "before_relaxation": {"space_group": "Cmcm", "cell": {"a": 4.195, "b": 10.353, "c": 3.779}, "sites": [["Er", "4c", 0, 0.142, 0.25], ["Si", "4c", 0, 0.413, 0.25]]}}, "measured": ["Measured at an unlisted temperature: a = 4.195 Å, b = 10.353 Å and c = 3.779 Å (Thuéry et al., Journal of Magnetism and Magnetic Materials 109, 197, 1992; COD 1528129). The relaxed volume is 0.6% smaller. In the measured cell, the relaxed fractional coordinates put every atom within 0.11 Å of its measured place. One Si atom's 2 nearest Si in the measured crystal lie at a mean of 2.61 Å, and in the relaxed one the same atoms lie at a mean of 2.46 Å. Either the calculation or the measurement may be at fault, since published coordinates are often much less sure than the cell."], "notes_on_the_results": {"notes": ["Relaxed ErSi: space group Cmcm, 4 atoms in the primitive cell, 20.39 Å³ per atom, 7.96 g/cm³", "Neighbours: Er has 7 Si (4 at 2.90, 1 at 2.92 and 2 at 3.07 Å) and 6 Er (2 at 3.46 and 4 at 3.61 Å). Si has 2 Si at 2.46 Å (100° apart) and 7 Er (4 at 2.90, 1 at 2.92 and 2 at 3.07 Å).", "Formation energy: −0.782 eV per atom, from hcp Er (space group P6_3/mmc) and Si (space group Fd-3m).", "Magnetism: no moments. No lower state came from starting with parallel spins. Er's 4f moment is left out, since its 4f electrons are held in the core.", "Band gap (MS2): none, so it is a metal. The density of states at the Fermi level, averaged over about 0.1 eV, is 0.49 per eV per atom."]}, "run_times": {"this_calculation": ["VASP, MS2 single point, 3 runs (4 atoms, light settings): from 17 s (270 k-points) to 67 s (270 k-points, spin-polarised) on 4 vCPUs, summing to 1.7 min.", "The learned potential PET-OMat, finite-difference Hessian to precondition DFT's relaxation, 2 runs (4 atoms): 7 to 10 s each on 4 vCPUs (AMD EPYC).", "VASP, MS2 relaxation (4 atoms, 216 k-points, 3 steps): 80 s on 4 vCPUs (AMD EPYC).", "VASP, MS2 relaxation (4 atoms, 1,408 k-points, 3 steps): 2.3 min on 16 vCPUs (AMD EPYC).", "VASP, MS2 single point with band energies (4 atoms, 576 k-points, bands at 250 k-points): 4.4 min on 4 vCPUs (Intel Xeon).", "Together these used 68 vCPU-minutes."]}}